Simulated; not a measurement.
{"formula": "Rb2ReO4", "space_group": "C2/m", "property": "Bader charges", "method": {"name": "r²SCAN, with Bader's analysis of the density", "program": "our DFT code", "known_error": "In our tests on over 100 crystals, our DFT code's and VASP's mean charges of an element differed by 0.01 e in the median, and by about 0.3 e at most, in perchlorates, where our DFT code's match a calculation with all the electrons."}, "notes": ["A Bader charge is not an oxidation state: in a salt it's usually smaller, and in an alloy it also counts how the atoms share the space.", "Our own script averages the atoms' charges, and gives any maximum of the density on a bond between two like atoms of a non-metal or metalloid to those atoms.", "The values leave out spin–orbit coupling.", "The remaining notes are on the crystal's structure and ground state.", "r²SCAN can choose the wrong magnetic order, or give one to a crystal that really has none."], "caution": "The crystal's structure or ground state is in some doubt; see the notes after the results.", "structure": {"cell": {"a": 13.171, "b": 6.303, "c": 7.742, "beta": 117.4}, "sites": [["Rb", "4i", 0.013, 0, 0.2394], ["Rb", "4i", 0.3446, 0, 0.2533], ["Re", "4i", 0.3244, 0, 0.7729], ["O", "4i", 0.1717, 0, 0.6493], ["O", "4i", 0.4176, 0, 0.6635], ["O", "8j", 0.1456, 0.2533, 0.1023]], "relaxed_in": "r²SCAN", "starting_structure": "a calculated one, made by putting other elements into a structure from the Materials Project or the Crystallography Open Database and relaxing it with the learned potential PET-OMat"}, "values": {"mean_charges_e": {"Rb": 0.88, "Re": 2.57, "O": -1.08}, "mean_basin_volumes_Å3": {"Rb": 26.1, "Re": 14.9, "O": 18.7}}, "ground_state": {"method": "r²SCAN", "program": "our DFT code", "energy_above_hull_meV_per_atom": 23, "magnetic_order": "antiferromagnetic"}, "notes_on_the_results": {"notes": ["The remaining notes are on the crystal's structure and ground state.", "Where a spin is spread over several atoms, as here, the gap in r²SCAN was typically about half of HSE06's in our tests."]}, "run_times": {"this_property": ["Our DFT code, r²SCAN single point with Bader charges (28 atoms, 72 k-points, spin-polarised): 83 s on 16 vCPUs (Intel Xeon)."]}}